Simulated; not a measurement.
{"formula": "Cu3P4S3I3", "space_group": "Pnma", "property": "band gap", "method": {"name": "HSE06, without phonons or spin–orbit coupling, but for the values that name the coupling", "program": "dft", "known_error": "In our tests on 80 compounds of Cu or Ag, HSE06 missed the measured gap by 0.35 eV on average, and was usually too narrow."}, "notes": ["The change that spin–orbit coupling makes to the gap is from HSE06 made self-consistent with it.", "The remaining notes are on the crystal's structure and ground state.", "r²SCAN binds monovalent Cu in halides too weakly against divalent Cu and the metal, by 0.3 to 0.5 eV for each Cu atom in our tests against measurement. So it makes the real CuCl, CuBr and CuI unstable, and halides with less Cu too stable."], "structure": {"cell": {"a": 19.151, "b": 10.015, "c": 6.95}, "sites": [["Cu", "4c", 0.1317, 0.25, 0.0291], ["Cu", "8d", 0.1814, 0.0153, 0.5354], ["P", "4c", 0.023, 0.25, 0.1174], ["P", "4c", 0.3531, 0.25, 0.4201], ["P", "8d", 0.1123, 0.6364, 0.6586], ["S", "4c", 0.443, 0.25, 0.5922], ["S", "8d", 0.0077, 0.5872, 0.71], ["I", "4c", 0.1398, 0.25, 0.6575], ["I", "8d", 0.193, 0.0377, 0.1646]], "relaxed_in": "r²SCAN+rVV10", "starting_structure": "a calculated one from the Materials Project"}, "values": {"band_gap_eV": 2.5, "gap_type": "direct", "valence_top_at": "Γ", "conduction_bottom_at": "Γ", "least_direct_gap_eV": 2.5, "band_gap_with_spin_orbit_eV": 2.37, "least_direct_gap_with_spin_orbit_eV": 2.37}, "ground_state": {"method": "r²SCAN+rVV10", "program": "dft", "energy_above_hull_meV_per_atom": 16, "band_gap_eV": 1.6, "band_gap_with_spin_orbit_eV": 1.53, "magnetic_order": "none"}, "run_times": {"this_property": ["HSE06 single point with band energies, 2 runs (52 atoms, 4 k-points): 54 s (bands at 1 k-point) and 1.7 min (bands at 7 k-points) on 32 vCPUs (Intel Xeon).", "HSE06+SOC single point with band energies (52 atoms, 4 k-points, bands at 1 k-point): 7.1 min on 32 vCPUs (Intel Xeon).", "Together these used 5.2 vCPU-hours."]}}